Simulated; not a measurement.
{"formula": "Y4C2TeS", "space_group": "P-6m2", "property": "band gap", "method": {"name": "HSE06, without phonons or spin–orbit coupling, but for the values that name the coupling", "program": "dft", "known_error": "In our tests HSE06 closed several narrow gaps, of up to 0.3 eV, and an optical one of 0.75 eV. A zero can also be false where the real crystal has a lower symmetry."}, "notes": ["The calculation keeps the crystal's symmetry, so it could miss a gap that needs orbitals or charges to order, or atoms to pair."], "structure": {"cell": {"a": 3.773, "c": 13.478}, "sites": [["Y", "2g", 0, 0, 0.3617], ["Y", "2h", "1/3", "2/3", 0.1651], ["C", "2i", "2/3", "1/3", 0.2622], ["Te", "1a", 0, 0, 0], ["S", "1d", "1/3", "2/3", 0.5]], "relaxed_in": "r²SCAN", "starting_structure": "a calculated one from the Open Quantum Materials Database"}, "values": {"band_gap_eV": 0.0, "band_gap_with_spin_orbit_eV": 0.0}, "ground_state": {"method": "r²SCAN", "program": "dft", "energy_above_hull_meV_per_atom": 23, "band_gap_eV": 0.0, "band_gap_with_spin_orbit_eV": 0.0, "magnetic_order": "none"}, "notes_on_the_results": {"notes": ["The valence and conduction bands overlap, by at least 0.30 eV.", "When HSE06 is made self-consistent with spin–orbit coupling, any gap is still under 0.05 eV."]}, "run_times": {"this_property": ["HSE06 single point with band energies (8 atoms, 98 k-points, bands at 2 k-points): 18 s on 16 vCPUs (AMD EPYC).", "HSE06+SOC single point with band energies (8 atoms, 98 k-points, bands at 1 k-point): 94 s on 16 vCPUs (AMD EPYC).", "Together these used 30 vCPU-minutes."]}}